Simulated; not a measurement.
{"formula": "Na4Mg(SCN)6", "space_group": "P-31c", "property": "electronic permittivity and Born charges", "method": {"name": "HSE06 perturbation theory, with the ions held, on the structure from r²SCAN", "program": "dft", "known_error": "In our tests of HSE06 on 19 crystals without moments, the electronic permittivity was typically 2% from the measured one, and at worst 35% too low."}, "notes": ["The indices and the reflectance, at normal incidence, hold well below the gap and above the vibrations, and the polarisability is by Clausius and Mossotti's relation. A single permittivity is a mean over directions, and the single index and the reflectance follow from the mean electronic permittivity. The principal indices are listed lowest first, and the birefringence is their spread.", "Tensors have x along a and y in the plane of a and b, and a Born tensor is that of the atom at its site's listed position, with a row for each direction of the field. An element's sites are numbered in the structure's order.", "The structure's stability wasn't tested in HSE06.", "The remaining notes are on the crystal's structure and ground state.", "The gap in r²SCAN is typically 20 to 30% too narrow, by our tests."], "caution": "Some of these results are doubtful; see the notes after them.", "structure": {"cell": {"a": 8.609, "c": 13.839}, "sites": [["Na", "2b", 0, 0, 0], ["Na", "2c", "1/3", "2/3", 0.25], ["Na", "4f", "1/3", "2/3", 0.5252], ["Mg", "2d", "2/3", "1/3", 0.25], ["C", "12i", 0.0036, 0.3438, 0.1356], ["N", "12i", 0.1309, 0.4695, 0.6565], ["S", "12i", 0.1608, 0.3529, 0.3918]], "relaxed_in": "r²SCAN", "starting_structure": "a measured one from the Crystallography Open Database"}, "values": {"electronic_permittivity": 2.69, "refractive_index": 1.64, "principal_refractive_indices": [1.54, 1.69, 1.69], "birefringence": 0.15, "reflectance_below_the_gap": 0.059, "electronic_polarisability_Å3_per_formula_unit": 38.3, "electronic_permittivity_tensor": [[2.86, 0, 0], [0, 2.86, 0], [0, 0, 2.37]], "born_charges_e": [{"site": "Na1", "mean": 1.14, "tensor": [[1.17, -0.22, 0], [0.22, 1.17, 0], [0, 0, 1.07]]}, {"site": "Na2", "mean": 1.11, "tensor": [[1.07, 0, 0], [0, 1.07, 0], [0, 0, 1.18]]}, {"site": "Na3", "mean": 1.19, "tensor": [[1.23, -0.1, 0], [0.1, 1.23, 0], [0, 0, 1.1]]}, {"site": "Mg", "mean": 2.96, "tensor": [[3.17, 0, 0], [0, 3.17, 0], [0, 0, 2.53]]}, {"site": "C", "mean": 0.83, "tensor": [[2.44, 0.1, -0.51], [0.18, -0.05, -0.06], [-0.61, -0.07, 0.1]]}, {"site": "N", "mean": -1.33, "tensor": [[-1.26, -0.81, -0.13], [-0.75, -1.93, -0.26], [-0.23, -0.38, -0.79]]}, {"site": "S", "mean": -0.77, "tensor": [[-1.27, 0.12, 0.23], [0.09, -0.56, 0.09], [0.28, 0.09, -0.47]]}]}, "ground_state": {"method": "r²SCAN", "program": "dft", "energy_above_hull_meV_per_atom": 93, "magnetic_order": "none"}, "notes_on_the_results": {"notes": ["Those differ slightly, which adds to the error of any difference between the runs, and can by itself fail a check.", "The field's k-mesh was a little too coarse. So HSE06's response is corrected by two thirds of the change that r²SCAN shows from that mesh to a converged one, since HSE06's electronic permittivity changed by about that share in our tests. Uncorrected, the mean electronic permittivity is 2.68."]}, "run_times": {"this_property": ["HSE06 single point (46 atoms, 3 k-points): 63 s on 16 vCPUs (Intel Xeon).", "HSE06 DFPT permittivity and Born charges with their ground state (46 atoms, 3 k-points): 8.0 min on 32 vCPUs (Intel Xeon).", "r²SCAN DFPT permittivity and Born charges with their ground state (46 atoms, 3 k-points): 92 s on 16 vCPUs (Intel Xeon).", "r²SCAN DFPT permittivity and Born charges with their ground state (46 atoms, 12 k-points, further k-points of its own for the field's response): 35 s on 16 vCPUs (AMD EPYC).", "Together these used 5.1 vCPU-hours."]}}